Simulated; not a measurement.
{"formula": "CsLiNd2Se4", "space_group": "Cmcm", "property": "band gap", "method": {"name": "HSE06, without phonons or spin–orbit coupling", "program": "our DFT code", "known_error": "In our tests on six semiconductors with 4f electrons in the core, HSE06's gap was narrower than the measured one, mostly an edge of absorption, by 0.35 eV on average and by up to 0.6."}, "notes": ["HSE06's band edges were sought on its k-mesh, at points where the ground state's bands lie at or near their edges, and where its own levels pointed to a narrower gap. So a place that symmetry doesn't fix is usually taken from those bands, and is only rough.", "Real 4f levels can lie within the gap, and absorb light below it.", "Coordinates of k are in the reciprocal axes of the conventional cell.", "The remaining notes are on the crystal's structure and ground state.", "Nd is calculated as trivalent, with its 4f electrons held in the core, so their moment and levels are left out. Its PAW file is pslibrary's, regenerated with an added f projector that was set by agreement with VASP."], "structure": {"cell": {"a": 4.325, "b": 14.628, "c": 14.936}, "sites": [["Cs", "4c", 0, 0.1058, 0.25], ["Li", "4c", 0, 0.8294, 0.25], ["Nd", "8f", 0, 0.3659, 0.0598], ["Se", "4a", 0, 0, 0], ["Se", "4c", 0, 0.4162, 0.25], ["Se", "8f", 0, 0.2606, 0.6072]], "relaxed_in": "r²SCAN+rVV10", "starting_structure": "a calculated one from the Alexandria database"}, "values": {"band_gap_eV": 2.25, "gap_type": "indirect", "valence_top_at": "Γ", "conduction_bottom_at": "zone-boundary point k = (0, 1, 0)", "least_direct_gap_eV": 2.3, "least_direct_gap_at": "near k = (0, 1, 0.33)"}, "ground_state": {"method": "r²SCAN+rVV10", "program": "our DFT code", "energy_above_hull_meV_per_atom": 0, "band_gap_eV": 1.8, "magnetic_order_without_4f_moments": "none"}, "run_times": {"this_property": ["Our DFT code, HSE06 single point with band energies (16 atoms, 24 k-points, bands at 6 k-points): 8.7 min on 16 vCPUs (Intel Xeon)."]}}